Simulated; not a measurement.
{"formula": "CuGePS", "space_group": "R3m", "property": "band gap", "method": {"name": "HSE06, without phonons or spin–orbit coupling, but for the values that name the coupling", "program": "dft", "known_error": "In our tests on 80 compounds of Cu or Ag, HSE06 missed the measured gap by 0.35 eV on average, and was usually too narrow."}, "notes": ["The change that spin–orbit coupling makes to the gap is from HSE06 made self-consistent with it.", "Coordinates of k are in the reciprocal axes of the conventional cell.", "The remaining notes are on the crystal's structure and ground state.", "r²SCAN puts Cu's and Ag's filled d levels too high, so such a compound's gap is typically 0.6 to 1.1 eV too narrow, and can close."], "values": {"band_gap_eV": 0.64, "gap_type": "indirect", "valence_top_at": "Γ", "conduction_bottom_at": "zone-boundary point k = (0, 0.5, 1)", "least_direct_gap_eV": 0.7, "least_direct_gap_at": "Γ", "band_gap_with_spin_orbit_eV": 0.63, "least_direct_gap_with_spin_orbit_eV": 0.69}, "structure": {"cell": {"a": 3.747, "c": 18.462}, "sites": [["Cu", "3a", 0, 0, 0], ["Ge", "3a", 0, 0, 0.4928], ["P", "3a", 0, 0, 0.8798], ["S", "3a", 0, 0, 0.3731]], "relaxed_in": "r²SCAN", "starting_structure": "a calculated one, made by putting other elements into a structure from the Materials Project or the Crystallography Open Database and relaxing it with the learned potential PET-OMat"}, "ground_state": {"method": "r²SCAN", "program": "dft", "energy_above_hull_meV_per_atom": 0, "band_gap_eV": 0.0, "magnetic_order": "none"}, "notes_on_the_results": {"notes": ["The structure was relaxed as a metal's, since r²SCAN leaves it no gap."]}, "run_times": {"this_property": ["HSE06 single point with band energies, 2 runs (4 atoms, 196 k-points): 20 s (bands at 1 k-point) and 68 s (bands at 3 k-points) on 16 vCPUs.", "HSE06 single point (4 atoms, 196 k-points): 15 s on 16 vCPUs (Intel Xeon).", "r²SCAN+SOC single point with band energies (4 atoms, 392 k-points, with a search for the band edges): 16 s on 16 vCPUs (Intel Xeon).", "HSE06+SOC single point with band energies, 2 runs (4 atoms, 196 k-points): 71 s (bands at 1 k-point) and 78 s (bands at 3 k-points) on 16 vCPUs.", "Together these used 71 vCPU-minutes."]}}